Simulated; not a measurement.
{"formula": "NiTe", "space_group": "P6_3/mmc", "property": "electric field gradients and quadrupole couplings", "method": {"name": "r²SCAN", "program": "our DFT code", "known_error": "In our tests on 74 crystals, none a known magnet or with a U, 83 quadrupole couplings lay typically 10% from the measured ones, but small ones can be far off, and in four salts with nearly degenerate d orbitals Fe's Mössbauer splittings were mostly 1.6 to 3 times too large."}, "notes": ["The gradients are for atoms at rest. Vzz is the tensor's principal value of largest size. A coupling is the size of eQVzz/h, for the isotope's tabulated quadrupole moment Q (Stone, IAEA, INDC(NDS)-0833, 2021).", "Spin–orbit coupling is left out, which can move the gradients at and beside Te. In our tests it moved some heavy elements' by next to nothing, and Bi's in Bi₂Se₃ by over half.", "The gradient at Ni is less sure than the known error says. In our repeats of gradients over 0.3 × 10²¹ V/m² that passed our other checks, our DFT code's and VASP's sizes differed by over a quarter at 17 of 48 sites of Ni and 12 of 44 of Ir, against 4% of all others.", "The gradients are those of the magnetic state, whose order, uneven filling of the orbitals or slight distortion can give a site a gradient or an asymmetry that the structure's symmetry forbids. Where it makes a site's atoms differ, the largest is given. An NQR line leaves out the hyperfine field of that order, which would split it.", "The remaining notes are on the crystal's structure and ground state.", "A real form can lie above another if it is made at high pressure or temperature. DFT can also misrank two forms, as r²SCAN puts rutile above anatase, and hcp Co above bcc."], "caution": "Some of these results are doubtful; see the notes after them.", "structure": {"cell": {"a": 4.007, "c": 5.321}, "sites": [["Ni", "2a", 0, 0, 0], ["Te", "2c", "1/3", "2/3", 0.25]], "relaxed_in": "r²SCAN", "starting_structure": "a calculated one from the Materials Project"}, "values": {"sites": {"Ni": {"Vzz_1e21_V_per_m2": -1.69, "asymmetry": 0.0, "Vzz_axis": "along c (towards a neighbouring Ni)", "isotope": "61Ni", "quadrupole_coupling_size_MHz": 6.64, "highest_NQR_line_MHz": 3.32}, "Te": {"Vzz_1e21_V_per_m2": 1.44, "asymmetry": 0.0}}}, "ground_state": {"method": "r²SCAN", "program": "our DFT code", "energy_above_hull_meV_per_atom": 46, "magnetic_order": "antiferromagnetic", "kind_of_order_is_decided_in_this_method": false}, "notes_on_the_results": {"notes": ["By Löwdin's projections, Ni's d orbitals hold 8.92 electrons, and dxy + dx²−y² − (dxz + dyz)/2 − dz² is −0.03, with z along the axis of Vzz. These counts move charge from anions to cations, so they compare only between sites with like neighbours, and to about 0.03 electron. A positive imbalance makes Vzz more positive, but uneven p orbitals, which aren't counted, often outweigh it.", "At Te, a coarser mesh of k-points may change the gradient by up to a quarter, or by 0.04 × 10²¹ V/m² where it is small.", "The remaining notes are on the crystal's structure and ground state.", "Another structure of this formula, one built by analogy with a form of NiSe, in space group R3m, lies 42 meV per atom below the crystal.", "The magnetic order is undecided, since the lowest states are too close to rank with confidence. DFT often gives a metal weak moments that the real one lacks, so this one's may not be real."]}, "run_times": {"this_property": ["Our DFT code, r²SCAN single point with electric field gradients, 2 runs (4 atoms, spin-polarised): 83 s (6,400 k-points) and 3.0 min (16,464 k-points) on 16 vCPUs (AMD EPYC).", "Our DFT code, r²SCAN single point (4 atoms, 3,757 k-points, spin-polarised): 54 s on 16 vCPUs (AMD EPYC).", "Together these used 84 vCPU-minutes."]}}